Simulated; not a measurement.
{"formula": "AgCd2GaS4", "space_group": "Pmn2_1", "property": "relaxed structure and ground state", "method": {"name": "MS2", "program": "VASP 6.6.1", "in_general": "The crystal is relaxed with density functional theory in VASP, a plane-wave PAW code, using MS2, a meta-GGA functional, with spin. DFT starts from a learned potential's guess (PET-MAD or PET-OMat) where that lies near the starting structure, and from the starting structure too where the guess goes far. A few collinear magnetic orders are tried wherever a moment survives, and the relaxation keeps the starting symmetry unless such an order lowers it. All this is at 0 K, for perfectly ordered crystals, without zero-point energy, spin–orbit coupling, a Hubbard U or long-range dispersion forces. VASP gives the energies, forces and stresses, and our own optimiser moves the atoms and the cell, with the stress corrected for the finite cutoff. In our tests, runs on one structure settled in states up to 0.17 eV per atom apart, and volumes were up to 8% too small."}, "structure": {"cell": {"a": 8.172, "b": 6.921, "c": 6.623}, "sites": [["Ag", "2a", 0, 0.1581, 0], ["Cd", "4b", 0.2469, 0.3239, 0.495], ["Ga", "2a", 0, 0.8225, 0.4995], ["S", "2a", 0, 0.1342, 0.6141], ["S", "2a", 0, 0.8189, 0.1545], ["S", "4b", 0.2329, 0.6746, 0.6118]], "relaxed_in": "MS2", "starting_structure": "a measured one from the Crystallography Open Database", "before_relaxation": {"space_group": "Pmn2_1", "cell": {"a": 8.139, "b": 6.939, "c": 6.601}, "sites": [["Ag", "2a", 0, 0.161, 0], ["Cd", "4b", 0.2477, 0.3264, 0.4972], ["Ga", "2a", 0, 0.8257, 0.5002], ["S", "2a", 0, 0.1394, 0.6132], ["S", "2a", 0, 0.8222, 0.1461], ["S", "4b", 0.2357, 0.6725, 0.6132]]}}, "values": {"volume_Å3_per_atom": 23.41, "density_g_per_cm3": 4.7, "formation_energy_eV_per_atom": -0.568, "band_gap_eV": 1.43, "least_direct_gap_eV": 1.43, "magnetic_order": "none"}, "measured": ["Measured at an unlisted temperature: a = 8.139 Å, b = 6.939 Å and c = 6.601 Å (Pervukhina et al., Acta Crystallographica E, 2005; COD 2205826). The relaxed volume is 0.5% larger. In the measured cell, the relaxed fractional coordinates put every atom within 0.06 Å of its measured place."], "notes_on_the_results": {"notes": ["Relaxed AgCd₂GaS₄: space group Pmn2_1, 16 atoms in the primitive cell, 23.41 Å³ per atom, 4.70 g/cm³", "Neighbours: Ag has 4 S (2 at 2.56 and 2 at 2.58 Å) [AgS₄ tetrahedron, angles 107 to 116°]. Cd has 4 S at 2.52 to 2.55 Å [CdS₄ tetrahedron]. Ga has 4 S at 2.29 Å [GaS₄ tetrahedron]. S1 has 1 Ga at 2.29 Å, 2 Cd at 2.53 Å and 1 Ag at 2.56 Å. S2 has 1 Ga at 2.29 Å, 2 Cd at 2.52 Å and 1 Ag at 2.56 Å. S3 has 1 Ga at 2.29 Å, 2 Cd at 2.54 and 2.55 Å and 1 Ag at 2.58 Å. The shortest Ag–Cd distance is 3.93 Å and Cd–Ga 4.00 Å.", "Formation energy: −0.568 eV per atom, from fcc Ag (space group Fm-3m), hcp Cd (space group P6_3/mmc), α-Ga (space group Cmce) and orthorhombic S₈ (space group Fddd).", "Magnetism: no moments survive from a start with parallel spins.", "Band gap (MS2): 1.43 eV, direct, at Γ."]}, "run_times": {"this_calculation": ["VASP, MS2 single point (16 atoms, 3×3×3 k-mesh, spin-polarised, light settings): 9.0 min on 4 vCPUs (AMD EPYC).", "VASP, MS2 single point (16 atoms, 72 k-points): 5.2 min on 16 vCPUs (AMD EPYC).", "The learned potential PET-OMat, finite-difference Hessian to precondition DFT's relaxation (16 atoms): 9 s on 4 vCPUs (AMD EPYC).", "VASP, MS2 relaxation (16 atoms, 3×3×3 k-mesh, 3 steps): 7.5 min on 16 vCPUs (AMD EPYC).", "VASP, MS2 single point with band energies (16 atoms, 36 k-points, bands at 70 k-points): 13 min on 16 vCPUs (AMD EPYC).", "Together these used 7.3 vCPU-hours."]}}